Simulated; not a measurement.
{"formula": "ScZrSb2", "space_group": "I4_1/amd", "property": "electric field gradients and quadrupole couplings", "method": {"name": "r²SCAN+rVV10", "program": "dft", "known_error": "In our tests on 74 crystals, 83 quadrupole couplings of various elements lay typically 10% from the measured ones, and within 25% four times in five, though small ones can be far off."}, "notes": ["The gradients are for atoms at rest. Vzz is the tensor's principal value of largest size. A coupling is the size of eQVzz/h, for the isotope's tabulated quadrupole moment Q (Stone, IAEA, INDC(NDS)-0833, 2021).", "Spin–orbit coupling is left out, which can move the gradients at and beside Sb. In our tests it moved some heavy elements' by next to nothing, and Bi's in Bi₂Se₃ by over half."], "caution": "Some of these results are doubtful; see the notes after them.", "values": {"sites": {"Sc": {"Vzz_1e21_V_per_m2": 0.21, "asymmetry": 0.0, "isotope": "45Sc", "quadrupole_coupling_size_MHz": 1.09, "highest_NQR_line_MHz": 0.234}, "Zr": {"Vzz_1e21_V_per_m2": 0.25, "asymmetry": 0.0, "isotope": "91Zr", "quadrupole_coupling_size_MHz": 1.06, "highest_NQR_line_MHz": 0.319}, "Sb": {"Vzz_1e21_V_per_m2": 0.79, "asymmetry": 0.52, "Vzz_axis": "along c (along its bonds to Sc and Zr)", "isotope": "121Sb", "quadrupole_coupling_size_MHz": 10.4, "highest_NQR_line_MHz": 2.98}}}, "structure": {"origin_choice": 2, "cell": {"a": 5.827, "c": 11.689}, "sites": [["Sc", "4a", 0, 0.75, 0.125], ["Zr", "4b", 0, 0.25, 0.375], ["Sb", "8e", 0, 0.25, 0.1236]], "relaxed_in": "r²SCAN+rVV10", "starting_structure": "a calculated one from the Alexandria database"}, "ground_state": {"method": "r²SCAN+rVV10", "program": "dft", "energy_above_hull_meV_per_atom": 53, "magnetic_order": "none"}, "notes_on_the_results": {"notes": ["By Löwdin's projections, Sb's p orbital along the axis of Vzz holds 1.31 electrons, and the two across it 1.32 each on average. These counts move charge from anions to cations, so they compare only between sites with like neighbours, and to about 0.03 electron. In our tests an imbalance of under 0.2 electron followed the gradient poorly.", "At Sc and Zr, a coarser mesh of k-points may change the gradient by up to a quarter, or by 0.04 × 10²¹ V/m² where it is small."]}, "run_times": {"this_property": ["r²SCAN+rVV10 single point with electric field gradients, 2 runs (8 atoms): 12 s (972 k-points) and 18 s (2,025 k-points) on 16 vCPUs (Intel Xeon).", "r²SCAN+rVV10 single point (8 atoms, 432 k-points): 33 s on 4 vCPUs (Intel Xeon).", "Together these used 10 vCPU-minutes."]}}